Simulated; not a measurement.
{"formula": "Sc5As3", "space_group": "Pnma", "property": "magnetic ground state among collinear orders", "method": {"name": "r²SCAN", "program": "dft", "known_error": "On metals with no moment on V to Ni or in an f shell in our tests, it told rightly whether a magnet has a net moment or is an antiferromagnet in 4 of 7, gave moments to 7 of 18 that have no magnetic order, and made weak magnets' moments several times too large. Its competing phases and elements may have used one too. Put on one zero, their energies agreed within 0.13 meV per atom in nine of ten, but about one magnetic run in fifty ended in another state."}, "structure": {"cell": {"a": 10.751, "b": 8.137, "c": 7.245}, "sites": [["Sc", "4c", 0.004, 0.25, 0.0294], ["Sc", "4c", 0.2219, 0.25, 0.3346], ["Sc", "4c", 0.2941, 0.25, 0.8487], ["Sc", "8d", 0.0718, 0.0532, 0.6902], ["As", "4c", 0.4817, 0.25, 0.0836], ["As", "8d", 0.1725, 0.5094, 0.0627]], "relaxed_in": "r²SCAN", "starting_structure": "a calculated one from the Materials Project"}, "values": {"magnetic_order": "none", "kind_of_order_is_decided_in_this_method": true, "net_moment_μB_per_formula_unit": 0.0}, "ground_state": {"method": "r²SCAN", "program": "dft", "energy_above_hull_meV_per_atom": 0}, "notes_on_the_results": {"notes": ["No lower state came from starting with parallel or opposed spins. The first, coarse run had moments, which died in the relaxation."]}}